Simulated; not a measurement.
{"formula": "Sr3BiAs", "space_group": "Pmmn", "property": "lattice thermal conductivity", "of": {"temperature_K": 600}, "method": {"name": "the phonons' Boltzmann equation with three-phonon, four-phonon and isotope scattering, and wave-like tunnelling between branches, on forces from r²SCAN+rVV10", "program": "The DFT code, phono3py 4.13 and FourPhonon 1.3, with our own scripts for the force constants", "known_error": "In our tests near 300 K, some in PBEsol, crystals that were too anharmonic for this method or had imaginary modes came out at 0.3 to 4 times the measured value."}, "notes": ["The crystal is taken as perfectly ordered, and any mixing of its elements on one kind of site, as in a solid solution, would usually lower the conductivity, and greatly if their masses differ widely.", "An element's sites are numbered in the order in which the structure lists them.", "Wavevectors q are in the reciprocal axes of the conventional cell.", "The vibrations are calculated without spin–orbit coupling, which can shift them with such heavy atoms.", "The remaining notes are on the crystal's structure and ground state.", "Without spin–orbit coupling, the gap in r²SCAN+rVV10 of a compound of Pb, Bi or Po can be far wider than the real one, as it is in PbTe and Bi₂Te₃.", "With spin–orbit coupling a gap in r²SCAN+rVV10 is usually too narrow, so it needn't be nearer the real one than the gap without."], "caution": "Some of these results are doubtful; see the notes after them.", "structure": {"origin_choice": 2, "cell": {"a": 4.816, "b": 7.645, "c": 9.748}, "sites": [["Sr", "2a", 0.25, 0.25, 0.0714], ["Sr", "4e", 0.25, 0.012, 0.6596], ["Bi", "2b", 0.25, 0.75, 0.1524], ["As", "2a", 0.25, 0.25, 0.3938]], "relaxed_in": "r²SCAN+rVV10", "starting_structure": "a guess, made by putting other elements into another crystal's structure, and relaxing or resizing it with learned potentials"}, "values": {"conductivity_W_per_m_K": null}, "ground_state": {"method": "r²SCAN+rVV10", "program": "dft", "energy_above_hull_meV_per_atom": 0, "magnetic_order": "none"}, "notes_on_the_results": {"notes": ["The conductivity isn't settled, since at 600 K the calculated widths of its phonons are on average 14.5% of their frequencies, and we trust this perturbation theory only up to 8%. Without four-phonon scattering, whose calculated rates are unsure once they are so high, the mean width would be 5.8%. The fitted force constants give no imaginary phonon.", "The solution itself came to 0.35 W/(m K), as a mean over directions. That and the figures below may be far off, and count as no values. In our tests, crystals that were too anharmonic mostly came out at 0.4 to 0.9 times their measured conductivities, but CuI at 4 times. The force constants were fitted to the forces in 128 randomly displaced supercells, with Born charges found by perturbation theory with r²SCAN.", "By direction, the solution came to 0.38 W/(m K) along a, 0.36 along b and 0.30 along c.", "The heat capacity is 1.15 MJ/(m³ K). In displacements as large as classical thermal motion's, the cubic forces are 26% of the harmonic ones. The strongest bonds set that figure, which says little of a loosely held atom. Over all the modes, most of which carry little heat, the phonons' widths are on average 14.5% of their frequencies, and would be 5.8% without four-phonon scattering. Four-phonon collisions make 28% of the scattering of those that carry the heat.", "Half of the heat is carried by phonons below 68 cm⁻¹, and nine tenths below 133, in a spectrum that reaches 184. Half is carried by free paths of over 1.3 nm, in modes that hold 6.0% of the heat capacity. Half is carried by phonons that are faster than 1.2 km/s, and half by those that live longer than 1.3 ps. These medians follow whichever modes still carry the heat, so more scattering can raise them.", "By frequency, in steps of 20 cm⁻¹ from zero, the shares of the heat are 12, 14, 17, 17, 16, 10, 7 and 5%, with 3% above 160. By branch, counted from the lowest at each wavevector, the first 6 carry 2, 8, 11, 6, 6 and 2%, and the other 24 together 64%.", "These are the 8 modes with the largest shares of the heat on this mesh of 945 wavevectors, each with its number of equivalent wavevectors, its frequency, speed and lifetime, and their joint share: branch 3 at q = (0, 0, 1/7), ×2, 12 cm⁻¹, 2.4 km/s, 23 ps, 2.9%; branch 2 at q = (0, 1/9, 0), ×2, 10 cm⁻¹, 2.1 km/s, 25 ps, 2.4%; branch 4 at q = (1/15, 0, 0), ×2, 17 cm⁻¹, 3.6 km/s, 7.6 ps, 2.1%; branch 5 at q = (1/15, 1/9, 2/7), ×8, 40 cm⁻¹, 2.9 km/s, 4.1 ps, 1.9%; branch 3 at q = (0, 1/9, 0), ×2, 16 cm⁻¹, 3.2 km/s, 4.2 ps, 0.9%; branch 3 at q = (0, 1/9, 2/7), ×4, 25 cm⁻¹, 2.2 km/s, 6.2 ps, 0.9%; branch 7 at q = (1/15, 1/9, 3/7), ×8, 52 cm⁻¹, 2.2 km/s, 3.1 ps, 0.8%; branch 3 at q = (0, 0, 2/7), ×2, 23 cm⁻¹, 2.2 km/s, 10 ps, 0.8%. The modes nearest Γ also stand for the longer waves that the mesh misses, so their shares, and those of the lowest frequencies, depend on the mesh. The four-phonon rates are sampled at random, so the lifetime and share of a mode that is scattered mostly that way can be far off.", "It would be 81% higher without four-phonon scattering, the same with one isotope of each element, and the same by relaxation times, which treat every collision as resisting the flow. The rise without four-phonon scattering is more than those collisions' share suggests, partly since it rests on modes with little other scattering, which are sampled coarsely. Tunnelling between modes gives 40% of it, or 0.14 W/(m K), which is left out of the shares of the heat above. Our own correction for the longest sound waves, which phono3py's mesh samples poorly, gives 3% of the conductivity. In grains of 100 nm, whose walls scatter every phonon, it is 0.34 W/(m K), or 97% as much. That includes 0.14 W/(m K) of tunnelling, which was calculated again with the walls' scattering added to the modes' widths. Of the heat in those grains, tunnelling aside, half is carried below 70 cm⁻¹ and nine tenths below 134, and the lowest three branches carry 19%. With tunnelling, the conductivity within such a grain is 0.37 W/(m K) along a, 0.35 along b and 0.28 along c. Tunnelling isn't calculated again for the mean values without four-phonon scattering and with one isotope of each element, but is held at 0.14 W/(m K).", "By the fitted force constants, the lowest optical mode at Γ is 9 cm⁻¹, moving the atoms mostly along b, with 78% of its kinetic energy on Sr (71% on Sr1) and 21% on Bi; and the lowest mode of the waves that double the cell, at q = (0, 0, 1/2), is 16 cm⁻¹, moving the atoms mostly along b, with 75% of its kinetic energy on Sr (72% on Sr1) and 24% on Bi. Under 40 cm⁻¹ the fit can be off by tens of cm⁻¹, and can hide a weak instability. A mode can be low because its atoms are heavy, so these shares needn't show which atom is held most loosely.", "At 600 K its phonons are strongly damped. Heat then also shifts their frequencies, which is left out, and can change the value by a third or more.", "In its harmonic spectrum, by frozen waves, a mode at Γ or on the zone's boundary is too soft, beside the calculation's noise, to be sure of its frequency or that it's real.", "The remaining notes are on the crystal's structure and ground state.", "Learned potentials relaxed some other structures of this formula and put them higher, and DFT didn't calculate them, so one may still be lower."]}, "run_times": {"this_property": ["Drawing of randomly displaced supercells: 1 s on 4 vCPUs (AMD EPYC).", "r²SCAN+rVV10 single point, 132 runs: from 9 s (40 atoms, 4 k-points) to 30 s (50 atoms, 2×2×2 k-mesh) on 16 vCPUs (AMD EPYC), summing to 34 min.", "r²SCAN DFPT permittivity and Born charges with their ground state (10 atoms, 60 k-points, 160-point k-mesh for the density and further k-points of its own for the field's response): 1.8 min on 16 vCPUs (AMD EPYC).", "phono3py and FourPhonon, phonon Boltzmann transport with three-phonon scattering and randomly sampled four-phonon processes, after a fit of force constants to given forces (10 atoms, 945 three-phonon q-points): 2.7 min on 16 vCPUs (Intel Xeon).", "Together these used 10 vCPU-hours."]}}